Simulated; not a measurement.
{"formula": "MgHgZn2S4", "space_group": "I-42m", "property": "point defect", "of": {"defect": "Zn on Hg's site"}, "method": {"name": "HSE06 supercell at one k-point, with the atoms held where r²SCAN left them after a search in PBEsol, and corrected for its size", "program": "VASP 6.6.1, with our DFT code for the band gap and the permittivities, and pydefect 0.10.1 for the correction"}, "notes": ["VASP then ran HSE06 on one of the defect's structures and on the perfect cell, with the atoms held. Those are the states that were stable in r²SCAN or might become so, and the hybrid hasn't tested any other charge. The valence-band top is the perfect cell's highest level, moved by r²SCAN's step from its k-point to the true top, and the gap of 2.7 eV is HSE06's by our DFT code. These values leave out spin–orbit coupling, which hardly changes the ground state's gap.", "An electron that might trap itself beside it wasn't sought. Only the nearest neighbours are listed, so longer bonds may be left out.", "The remaining notes are on the crystal's structure and ground state.", "The gap in r²SCAN is typically 20 to 30% too narrow, by our tests."], "caution": "Some of these results are doubtful; see the notes after them.", "structure": {"cell": {"a": 5.544, "c": 11.337}, "sites": [["Mg", "2a", 0, 0, 0], ["Hg", "2b", 0, 0, 0.5], ["Zn", "4d", 0, 0.5, 0.25], ["S", "8i", 0.2406, 0.2406, 0.1358]], "relaxed_in": "r²SCAN", "starting_structure": "a calculated one from the Alexandria database"}, "values": {"host_band_gap_eV": 2.68, "stable_charges": [0], "transition_levels": []}, "ground_state": {"method": "r²SCAN", "program": "our DFT code", "energy_above_hull_meV_per_atom": 31, "magnetic_order": "none"}, "notes_on_the_results": {"notes": ["Charges from +2 to −2 were calculated, in a supercell of 48 atoms whose images lie 10.4 Å apart. There, at one mean-value k-point, away from Γ, VASP relaxed 17 defect structures with PBEsol, and then, with r²SCAN, the best at each charge that the defect held. A relaxation stops, often at its first step in the second functional, once it is predicted to gain under 4 meV more in the first or 8 meV in the second, and that gain is counted. One that runs out of steps may have up to 50 meV left. The size correction (after Kumagai and Oba) uses a static permittivity of 9.9.", "The defect is neutral at every Fermi level, with no level found in the gap. No positive state was found to be stable in the gap. No negative state was found to be stable in the gap.", "Counting from the valence-band top, the study from r²SCAN's energies, in the same gap, has no level in the gap.", "At a charge of 0, it has 4 S at 2.37 Å, where Hg had 4 S at 2.55 Å.", "HSE06 often makes so wide a gap too narrow, by a few tenths of an eV or, in the widest, by over 2 eV, so levels may lie further from one edge or both than is given, and one just inside the true gap may be missed."], "on_the_method": {"known_error": "This sort of defect wasn't checked systematically, but donors' levels deeper than 0.1 eV were 0.3 eV from measured ones on average, and anion vacancies' 0.5 eV."}}, "run_times": {"this_property": ["Our DFT code, r²SCAN single point (8 atoms, 75 k-points): 6 s on 4 vCPUs (AMD EPYC).", "Our DFT code, HSE06 single point (8 atoms, 75 k-points): 24 s on 16 vCPUs (AMD EPYC).", "Our DFT code, r²SCAN single point with band energies (8 atoms, 147 k-points, bands at 4 k-points): 8 s on 4 vCPUs (AMD EPYC).", "Our DFT code, r²SCAN DFPT Γ-point phonons, permittivity and Born charges with their ground state (8 atoms, 5×5×5 k-mesh, further k-points of its own for the field's response): 35 s on 16 vCPUs (AMD EPYC).", "pydefect, finite-size charge corrections, 16 runs: 2 to 3 s each on 4 vCPUs (AMD EPYC), summing to 38 s.", "Its runs, timed or not, include those on the perfect crystal, and the semilocal search for the defect's structures."]}}